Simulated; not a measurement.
{"formula": "Cu6TaVS8", "space_group": "P-4m2", "property": "refractive index and optical absorption", "method": {"name": "r²SCAN by independent particles, moved to HSE06's gap, without excitons, local fields, phonons or spin–orbit coupling", "program": "dft", "known_error": "In our tests on 54 crystals with direct gaps over 1.2 eV, it missed the refractive index measured below the gap by 3% on average, while Abbe numbers were about a quarter too high, and absorption near the edge was often only half the measured."}, "notes": ["The onsets share the error of HSE06's gap. In our tests on nine compounds of Cu with an early transition metal, HSE06 was usually too wide, by 0.3 eV on average, and in two such oxides of Ag it was within 0.25.", "The remaining notes are on the crystal's structure and ground state.", "r²SCAN puts Cu's and Ag's filled d levels too high, so such a compound's gap is typically 0.6 to 1.1 eV too narrow, and can close."], "structure": {"cell": {"a": 7.685, "c": 5.438}, "sites": [["Cu", "1a", 0, 0, 0], ["Cu", "1b", 0.5, 0.5, 0], ["Cu", "4i", 0.2461, 0.2461, 0.5], ["Ta", "1c", 0.5, 0.5, 0.5], ["V", "1d", 0, 0, 0.5], ["S", "4j", 0.2336, 0, 0.2647], ["S", "4k", 0.2546, 0.5, 0.2562]], "relaxed_in": "r²SCAN", "starting_structure": "a calculated one from the Materials Project"}, "values": {"refractive_index_at_long_wavelengths": 2.56, "electronic_permittivity": 6.56, "refractive_index_at_589_nm": 2.82, "refractive_index_at_589_nm_by_polarisation": {"across c": 2.82, "along c": 2.83}, "birefringence_at_long_wavelengths": 0.001, "birefringence_at_589_nm": 0.002, "abbe_number": null, "onset_of_direct_absorption_at_1_per_μm_eV": 2.56, "onset_above_band_gap_eV": 0.4, "onset_of_direct_absorption_at_10_per_μm_eV": 2.78, "direct_absorption_at_589_nm_per_μm": 0, "efficiency_of_an_ideal_solar_cell_0.5_μm_thick_by_direct_absorption_percent": 10.2}, "ground_state": {"method": "r²SCAN", "program": "dft", "energy_above_hull_meV_per_atom": 0, "magnetic_order": "none"}, "notes_on_the_results": {"notes": ["Every transition is moved up by 0.87 eV, which makes the least direct gap 2.35 eV, as in HSE06. The band gap in HSE06 is 2.16 eV, and without phonons nothing is absorbed between the two.", "The transition across r²SCAN's least direct gap, at Z, is weak: its Kane energy 2|p|²/m is 0.03 eV, as a mean over polarisations (0.05 across c and 0.00 along c). That is summed over the 3 transitions within about 0.03 eV of the lowest. The first transition at that point whose mean Kane energy is 1 eV or more lies 1.70 eV higher.", "The polarisations' onsets lie close together: their spread, from where one reaches 1 per μm to where all do, is 0.02 eV.", "Up to 9 eV, the mean ε₂, smoothed, has peaks of 5.7 at 3.4 eV, 12 at 4.2 eV and 7.4 at 7.7 eV.", "The mean index rises by 0.3756 from 656 to 486 nm, for an Abbe number of 4.9, which doesn't count, since the crystal absorbs at or near those wavelengths.", "Sunlight (AM1.5G) offers 11.3 mA/cm² above the band gap of 2.16 eV, of which a film 500 nm thick on a mirror, with no reflection at its front, absorbs 6.0 by direct transitions. With only the radiative loss of a perfect absorber with that gap, a film's efficiency would be 10.2%."]}, "run_times": {"this_property": ["HSE06 single point with band energies (16 atoms, 54 k-points, bands at 5 k-points): 65 s on 16 vCPUs (AMD EPYC).", "r²SCAN single point with independent-particle optics, 2 runs (16 atoms, 48 k-points): 37 s (1 k-point for the optics, 33 empty bands) and 6.6 min (72 empty bands) on 4 vCPUs (AMD EPYC).", "Together these used 46 vCPU-minutes."]}}